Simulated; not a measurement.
{"formula": "U20Si16C3", "space_group": "P6/mmm", "property": "relaxed structure and formation energy", "method": {"name": "r²SCAN", "program": "dft", "known_error": "On compounds of Pa to Cm in our tests, with or without rVV10, it missed over 50 measured formation enthalpies by 0.07 to 0.08 eV per atom and 147 volumes by 2.2% on average. Its competing phases and elements may have used any of our builds. Put on one zero, their energies agreed within 0.13 meV per atom in nine of ten, but about one magnetic run in fifty ended in another state."}, "notes": ["A learned potential took the relaxation's first steps, and DFT finished it. No distortion of lower symmetry was looked for, except any that an order of spins or orbitals brings, so the crystal may be unstable against one.", "The values with spin–orbit coupling rest on a further run, with no atom moved and the spins started along c. All the others leave it out. With Pa to Cm we haven't tested the coupling's effect on the formation energy against measurement, and it can differ much between functionals and between programs.", "The hull is built from a list of measured and predicted phases of these elements, in the same method. Most of those were relaxed by a learned potential and then loosely by DFT, which in a few left the potential's cell as it was.", "In our tests the cohesive energies of Th to Cm missed by up to 1 eV per atom.", "The states at the Fermi level are averaged over about 0.1 eV.", "A label such as U1 counts that element's sites, in the structure's order.", "Our list of phases has no other structure of this formula, so none was compared.", "A partly filled 5f shell has several states in r²SCAN, and a calculation can end in one that is up to 0.1 eV per atom above the lowest, with another gap and another ranking of the magnetic orders. In our tests, r²SCAN's volumes for metals with moments on uranium ran from 4% too small to 7% too large.", "The moments on uranium are the spins alone, without the orbital moment, which opposes the spin and is usually as large or larger. The real moments on uranium, and their order, may be quite different, and in many such metals they vanish.", "Uranium has no stable isotope, so this crystal is radioactive.", "DFT can miss strong correlation in the 5f bands of uranium, so the real states at the Fermi level may be quite different.", "r²SCAN can give a metal moments that are too large, or that the real one lacks, and can choose the wrong order."], "caution": "Some of these results are doubtful; see the notes after them.", "structure": {"cell": {"a": 10.484, "c": 8.202}, "sites": [["U", "1a", 0, 0, 0], ["U", "1b", 0, 0, 0.5], ["U", "6i", 0.5, 0, 0.2813], ["U", "6l", 0.2144, 0.4288, 0], ["U", "6m", 0.2095, 0.419, 0.5], ["Si", "4h", "1/3", "2/3", 0.2533], ["Si", "12n", 0.2246, 0, 0.2488], ["C", "3f", 0.5, 0, 0]], "relaxed_in": "r²SCAN", "before_relaxation": {"source": "a calculated one from the Materials Project", "left_out_as_compressed": true, "compared_with": "the relaxed cell, which is over 3% larger"}}, "values": {"formation_energy_eV_per_atom": -0.383, "energy_above_hull_meV_per_atom": 3, "cohesive_energy_eV_per_atom": 5.69, "band_gap_eV": 0.0, "states_at_fermi_level_per_eV_per_atom": 1.06, "unenhanced_sommerfeld_coefficient_mJ_per_K2_per_mol_of_atoms": 2.5, "density_g_per_cm3": 11.16, "volume_Å3_per_atom": 20.02, "magnetic_order": "ferrimagnetic", "kind_of_order_is_decided_in_this_method": false, "net_moment_μB_per_formula_unit": 33.65, "formation_energy_with_spin_orbit_eV_per_atom": -0.416, "band_gap_with_spin_orbit_eV": 0.0, "states_at_fermi_level_with_spin_orbit_per_eV_per_atom": 1.22, "dimensions_of_bonding": 3, "is_polar": false, "nearest_neighbours_Å": {"U–C": 2.31, "Si–Si": 2.35, "U–Si": 2.9}, "neighbours": {"U1": "12 Si at 3.12 Å", "U2": "12 Si at 3.13 Å and 6 U at 3.80 Å", "U3": "1 C at 2.31 Å, 4 Si (2 at 2.90 and 2 at 3.04 Å) and 9 U (4 at 3.26, 4 at 3.55 and 1 at 3.59 Å)", "U4": "2 C at 2.70 Å (152° apart), 6 Si at 3.00 Å and 4 U at 3.55 Å", "U5": "6 Si (4 at 2.96 and 2 at 3.03 Å) and 9 U (4 at 3.26, 3 at 3.80 and 2 at 3.89 Å)", "Si1": "9 U (3 at 3.00, 3 at 3.03 and 3 at 3.04 Å) [tricapped trigonal prism]", "Si2": "2 Si at 2.35 Å (120° apart) and 7 U at 2.90 to 3.13 Å", "C": "6 U (2 at 2.31 and 4 at 2.70 Å, the nearest two 180° apart) [CU₆ octahedron, uneven bonds]"}, "lowest_mixture_of_other_formulas": [{"formula": "U2Si", "space_group": "C2/c", "share_of_atoms": 0.423, "formation_energy_eV_per_atom": -0.344, "structure_is_from": "our own calculations"}, {"formula": "U3Si5", "space_group": "P-62m", "share_of_atoms": 0.308, "formation_energy_eV_per_atom": -0.441, "structure_is_from": "our own calculations"}, {"formula": "U3Si2C2", "space_group": "I4/mmm", "share_of_atoms": 0.269, "formation_energy_eV_per_atom": -0.391, "structure_is_from": "the Materials Project"}], "energy_above_that_mixture_meV_per_atom": 3}, "notes_on_the_results": {"notes": ["The formation energy is relative to α-U, diamond Si and graphite.", "The relaxed crystal is itself among the listed phases, one from the Materials Project, and the Materials Project or the COD lists a sample in its space group.", "The magnetic order is undecided, since the lowest states are too close to rank with confidence.", "In its magnetic order, a distortion strains the crystal by up to 0.4% and shifts atoms by up to 0.09 Å, which is averaged out in the structure that is given.", "Spin–orbit coupling's change in the states at the Fermi level is so large that it may come from a sharp peak in the density of states, and is then unreliable."]}, "run_times": {"relaxation_and_ground_state": ["The learned potential PET-OMat, first guess at the structure, which DFT may not use (39 atoms): 12 s on 4 vCPUs (AMD EPYC).", "r²SCAN single point, 64 runs (spin-polarised): from 2.1 min (39 atoms, 3×3×3 k-mesh) to 56 min (78 atoms, 40 k-points, light settings) on 16 vCPUs (AMD EPYC), summing to 10 h.", "r²SCAN single point, 30 runs (spin-polarised): from 7.7 min (39 atoms, 80 k-points, light settings) to 2.5 h (78 atoms, 48 k-points, light settings) on 32 vCPUs, summing to 15 h.", "r²SCAN relaxation, 11 runs (spin-polarised): from 13 min (39 atoms, 80 k-points, 6 steps) to 3.7 h (78 atoms, 24 k-points, 7 steps) on 16 vCPUs (AMD EPYC), summing to 10 h.", "r²SCAN relaxation, 8 runs (39 atoms, spin-polarised): from 41 min (80 k-points, 7 steps) to 4.0 h (6×6×6 k-mesh, 5 steps) on 32 vCPUs, summing to 18 h.", "r²SCAN single point, 10 runs (39 atoms): from 21 s (80 k-points, light settings) to 8.3 min (6×6×6 k-mesh, spin-polarised) on 16 vCPUs, summing to 40 min.", "r²SCAN single point, with its SCF unconverged, 10 runs (spin-polarised): from 9.3 min (39 atoms, 80 k-points, light settings) to 58 min (39 atoms, 6×6×6 k-mesh) on 16 vCPUs (AMD EPYC), summing to 3.8 h.", "r²SCAN relaxation, with its SCF unconverged, 6 runs (39 atoms, spin-polarised): from 8.0 min (80 k-points) to 1.7 h (6×6×6 k-mesh) on 16 vCPUs (AMD EPYC), summing to 3.4 h.", "r²SCAN relaxation, out of memory (39 atoms, 6×6×6 k-mesh, spin-polarised): 12 s on 32 vCPUs (Intel Xeon).", "r²SCAN single point with band energies (39 atoms, 6×6×6 k-mesh, bands at 58 k-points, spin-polarised): 4.8 min on 16 vCPUs (Intel Xeon).", "r²SCAN single point with density of states (39 atoms, 36 k-points, 288-point k-mesh for the density of states, spin-polarised): 2.2 min on 16 vCPUs (AMD EPYC).", "r²SCAN+SOC single point with density of states (39 atoms, 36 k-points, 288-point k-mesh for the density of states): 13 min on 16 vCPUs (Intel Xeon).", "Together these used 1501 vCPU-hours."]}}